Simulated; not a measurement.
{"material": "amorphous Ge₃₁Te₆₉", "nominal_atomic_percent": {"Ge": 31.0, "Te": 69.0}, "how_its_cells_were_made": "A learned potential (a NEP) cooled 6 melts of about 100 atoms (starting temperature 1200 K) at 0.7 to 2.1 K/ps, under 0.3 GPa, and another, PET-MAD, annealed them. VASP, in r²SCAN+rVV10 without spin, then relaxed each glass's atoms and volume at 0 K. The melts were cooled under a load, which was chosen to bring six trial glasses near their measured densities. So fast a quench leaves more disorder than a real glass has, and the composition may really crystallise or unmix.", "cell": "Number 4 of 6. One cell's values scatter about the glass's.", "atoms_in_the_cell": {"Ge": 31, "Te": 69}, "structure": {"method": "A learned potential's quench, last relaxed in r²SCAN+rVV10 by our DFT code.", "cubic_cell_side_angstrom": 15.027, "positions_angstrom": {"Ge": [[10.31, 6.44, 10.35], [9.45, 8.06, 1.45], [5.42, 8.47, 12.1], [4.2, 12.28, 11.73], [14.81, 11.32, 7.97], [14.24, 13.94, 13.8], [1.41, 1.82, 13.32], [5.06, 1.65, 0.99], [8.08, 11.27, 1.07], [1.28, 13.56, 5.31], [13.82, 3.59, 5.61], [10.97, 13.03, 10.74], [1.35, 4.31, 8.14], [10.41, 1.88, 3.05], [13.03, 1.55, 1.05], [1.03, 13.35, 12.14], [7.28, 13.51, 9.56], [9.33, 4.45, 13.33], [10.76, 14.86, 7.49], [12.61, 9.64, 10.91], [9.35, 1.46, 10.78], [11.63, 10.99, 14.3], [0.32, 7.67, 5.89], [1.1, 11.4, 4.09], [7.2, 14.56, 2.65], [8.75, 7.68, 3.98], [5.91, 5.97, 0.28], [7.35, 4.97, 11.94], [7.77, 11.24, 4.87], [7.92, 4.59, 8.07], [13.18, 12.17, 6.31]], "Te": [[11.44, 2.3, 5.52], [14.59, 13.24, 1.25], [3.44, 3.79, 9.63], [3.48, 8.47, 10.4], [8.88, 13.56, 4.38], [1.91, 11.02, 1.66], [7.81, 7.33, 10.92], [0.21, 1.42, 2.47], [14.18, 8.25, 12.47], [3.26, 13.57, 13.89], [3.07, 0.38, 4.69], [11.58, 8.27, 8.95], [7.41, 13.62, 0.19], [5.05, 3.44, 5.64], [6.36, 10.42, 2.85], [2.38, 6.03, 6.48], [4.77, 8.44, 14.82], [8.07, 0.23, 7.86], [0.95, 6.6, 1.15], [4.23, 1.88, 7.79], [0.33, 3.99, 3.52], [11.44, 14.73, 2.02], [6.78, 3.25, 10.09], [10.42, 4.34, 8.77], [2.15, 7.84, 13.98], [10.8, 12.09, 7.39], [1.23, 4.34, 12.31], [13.38, 5.86, 6.95], [4.81, 5.08, 2.5], [4.58, 0.93, 13.42], [11.94, 7.34, 0.93], [0.25, 2.1, 7.19], [12.38, 7.24, 3.66], [7.75, 11.01, 8.84], [10.59, 10.86, 1.76], [7.98, 9.19, 14.5], [7.81, 3.27, 5.8], [8.47, 14.05, 11.8], [5.12, 4.61, 13.24], [13.63, 10.58, 4.27], [2.77, 9.85, 5.37], [11.47, 5.78, 12.62], [4.46, 14.29, 2.5], [14.17, 10.36, 14.32], [7.07, 7.08, 7.68], [6.31, 10.97, 12.35], [4.74, 14.07, 9.91], [6.01, 11.19, 6.77], [1.99, 12.69, 7.68], [11.62, 13.51, 13.48], [1.19, 0.6, 10.91], [13.75, 11.98, 10.32], [3.12, 8.65, 2.86], [2.07, 10.84, 11.26], [9.83, 9.7, 5.26], [7.75, 2.09, 2.47], [3.06, 3.38, 1.25], [9.48, 1.94, 13.57], [11.91, 0.41, 9.92], [6.37, 7.18, 4.98], [10.26, 5.62, 4.48], [10.39, 9.84, 12.33], [11.68, 3.68, 1.63], [8.51, 5.4, 0.69], [14.54, 4.91, 14.42], [14.44, 5.26, 9.61], [13.6, 1.51, 13.48], [0.27, 8.84, 8.37], [13.88, 14.52, 5.43]]}}, "density": {"method": "The volume that VASP's r²SCAN+rVV10 gave after the learned potential's quench.", "known_error": "It was about 4% under the measured density in 32 chalcogenide glasses and films.", "g_per_cm3": 5.41}, "thermal_conductivity": {"method": "Calculated by the harmonic theory of Allen and Feldman, in r²SCAN+rVV10 without spin, by our plane-wave PAW DFT code. That relaxed the cell's atoms again at its volume, to 0.003 eV/Å, and found its force constants by perturbation theory, at 300 eV and Γ. They were interpolated to 4×4×4 wavevectors. The long-ranged forces of the Born charges are left out in this cell, where the filled and empty levels at that k-point, which may be a defect's, lie within 0.5 eV, and the levels there are smeared by 0.05 eV. A mode's diffusivity sums its couplings to the others by the heat flux, and we gave that sum's delta function a Gaussian's standard deviation of 0.28 meV, which is four spacings of the lower half of the modes. The modes have Bose–Einstein statistics, and the structure is frozen at every temperature. Anharmonicity, the long free paths of sound waves, any electrons' heat and a film's interfaces are left out.", "known_error": "It usually reads low, and it failed its check on changes. For about 35 chalcogenide glasses and films at room temperature, it gave a median of about 0.75 of the measured value, and 0.6 to 1.15 for eight in ten. Most bulk selenides read about 0.7, as did Ge₂Sb₂Te₅, the best-measured film, while one laboratory's films and two Te-rich glasses mostly read high. It followed the changes among bulk Ge–Ga–Se glasses, but among like tellurides it did worse than assuming none. Other temperatures are unchecked, and many such glasses soften or crystallise below 600 K.", "at_300_k_w_per_m_k": 0.129, "along_x_y_and_z_at_300_k_w_per_m_k": [0.125, 0.134, 0.127], "by_temperature_w_per_m_k": {"100 K": 0.122, "150 K": 0.126, "200 K": 0.128, "250 K": 0.128, "300 K": 0.129, "400 K": 0.129, "500 K": 0.129, "600 K": 0.129}}, "notes_on_the_results": {"remarks": ["1 of the 6 melts showed Bragg peaks at first, and ended amorphous only when cooled again, faster."]}, "run_times": ["r²SCAN+rVV10 relaxation, perturbation theory and Allen–Feldman sums in our DFT code (100 atoms): 3,069 s on 16 vCPUs (AMD EPYC)."]}